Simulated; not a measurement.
{"formula": "TiNb2In2", "space_group": "R-3m", "property": "magnetic ground state among collinear orders", "method": {"name": "r²SCAN", "program": "dft", "known_error": "On metals with no moment on V to Ni or in an f shell in our tests, it told rightly whether a magnet has a net moment or is an antiferromagnet in 4 of 7, gave moments to 7 of 18 that have no magnetic order, and made weak magnets' moments several times too large. Its competing phases and elements may have used any of our builds. Put on one zero, their energies agreed within 0.13 meV per atom in nine of ten, but about one magnetic run in fifty ended in another state."}, "notes": ["The moments are spins alone, and a site's is that within a sphere whose radius is about 0.4 of its atom's shortest bond.", "The polarisation is averaged over about 0.1 eV."], "caution": "Some of these results are doubtful; see the notes after them.", "structure": {"cell": {"a": 4.785, "c": 14.479}, "sites": [["Ti", "3a", 0, 0, 0], ["Nb", "6c", 0, 0, 0.1926], ["In", "6c", 0, 0, 0.4014]], "relaxed_in": "r²SCAN", "starting_structure": "a calculated one from the Alexandria database"}, "values": {"magnetic_order": "ferromagnetic", "kind_of_order_is_decided_in_this_method": true, "net_moment_μB_per_formula_unit": 0.52, "magnetisation_T": 0.064, "site_moments_μB": {"Ti": 0.37, "Nb": 0.04}, "spin_polarisation_at_fermi_level_percent": 18, "list_of_orders": [{"order": "parallel spins", "energy_meV_per_magnetic_atom": 0}, {"order": "spins opposed in 2/3 of the Ti–Ti pairs at 4.78 Å and 1/3 at 5.56 Å", "energy_meV_per_magnetic_atom": 10.9}, {"order": "spins opposed in 1/3 of the Ti–Ti pairs at 4.78 Å and 1/3 at 5.56 Å", "energy_meV_per_magnetic_atom": 11.1}, {"order": "spins opposed in 2/3 of the Ti–Ti pairs at 4.78 Å and 2/3 at 5.56 Å", "energy_meV_per_magnetic_atom": 16.6}]}, "ground_state": {"method": "r²SCAN", "program": "dft", "energy_above_hull_meV_per_atom": 76}, "notes_on_the_results": {"notes": ["By their coarse meshes of k-points, the list's energies can be several meV off.", "DFT often gives a metal weak moments that the real one lacks, so this one's may not be real.", "This is the lowest state found from six collinear starts. The list's distances and energies, per Ti, are from rougher runs with fewer k-points, on the structure relaxed from parallel spins. With the two compared states relaxed and with the full k-points, the best other state of short period lies 11.0 meV per Ti higher. An order that turns over less often, as with two layers up and two down, or unevenly, as with one spin in four, lies closer to parallel spins, at +9.7 meV per Ti with the full k-points, but isn't counted as the best other state. The list leaves out the state without moments, which lies at +22."]}}